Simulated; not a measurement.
{"material": "amorphous Nb₂₆Pb₁₆Te₅₈ oxide", "family": "optical oxide films and glasses", "design": {"base": "Te", "second": "Nb", "second_percent": 26, "third": "Pb", "third_percent": 16, "fourth": null, "fourth_percent": 0}, "nominal_atomic_percent": {"Nb": 8.75, "O": 66.33, "Pb": 5.39, "Te": 19.53}, "method": "One cell of this glass, which learned potentials quenched from the melt and DFT then relaxed. One cell's values scatter about the glass's. Springs kept the hot anions from pairing. So fast a quench leaves more disorder than a real glass has, and the composition may really crystallise or unmix. VASP then calculated the cells in r²SCAN+rVV10 at one k-point, without spin. A cell counts as relaxed if no force is over 0.15 eV/Å. A learned potential proposes how the ions follow a strain or a field, and directions in which it slides are pinned. That can leave one cell's modulus a fifth too high. The moduli are Voigt's averages, an upper bound. Neighbours are counted within 1.32 times the cation's usual distance to its three nearest anions, and their means are over the cations. The mean bond length averages each kind of bond's median. The formation energy is from the elements' crystals and molecules, whose runs had their own cutoff and k-meshes, with no correction. The electrons' responses are plain r²SCAN's. The spectrum is of independent electrons on a finer mesh, with the empty bands raised by HSE06's shift. Tauc's line is fitted where α is 30,000 to 200,000 per cm, and no gap is given where it ends well below the cells' lowest transitions. The index is at 633 nm, from ε∞ in a finite field, with that spectrum's dispersion.", "check_against_measurements": {"summary": "Against measurements on dense films and bulk glasses of oxides and oxynitrides, this method's mean error, and its root-mean-square error in a change, were: density 1% low and 5% (45 cases); Young's modulus 18% low and 21% (29 cases); index 1% high and 3% (34 cases); dielectric constant κ 3% low and 37% (76 cases); Tauc gap 13% low and 23% (31 cases, and 1 with no value). Over amorphous materials of all sorts, they were 1% high and 2% for 50 bond lengths, and 1% high and 13% for 53 coordination numbers. No formation energy or thermal conductivity was compared.", "properties": {"density": {"bar": "met", "least_change_taken_as_resolved": "12%"}, "Young's modulus": {"bar": "missed, with an error in a change of 21% (23% among films), against a bar of 11% and 64% for predicting no change", "least_change_taken_as_resolved": "26%"}, "refractive index": {"bar": "missed, with an error in a change of 4.1% among films, against a bar of 3.5% and 19% for predicting no change", "least_change_taken_as_resolved": "7%"}, "dielectric constant κ": {"bar": "missed, with an error in a change of 37% (45% among films), against a bar of 15% and 90% for predicting no change", "least_change_taken_as_resolved": "57%"}, "Tauc gap": {"bar": "missed, with an error in a change of 23%, against a bar of 9% and 39% for predicting no change", "least_change_taken_as_resolved": "26%"}, "mean bond length": {"bar": "missed, with an error in a change of 2.7% among films, against a bar of 2% and 22% for predicting no change", "least_change_taken_as_resolved": "4%"}, "mean coordination number": {"bar": "missed, with an error in a change of 13% (15% among films), against a bar of 10% and 69% for predicting no change", "least_change_taken_as_resolved": "17%"}}}, "atoms_in_the_cell": {"Nb": 8, "O": 65, "Pb": 5, "Te": 20}, "density_g_per_cm3": 5.881, "youngs_modulus_gpa": 53.848, "mean_coordination": 4.727, "mean_bond_length_angstrom": 2.101, "formation_energy_ev_per_atom": -1.642, "bulk_modulus_gpa": 37.225, "shear_modulus_gpa": 21.387, "failures": [], "structure_from_the_learned_potential": {"cubic_cell_side_angstrom": 11.471, "positions_angstrom": {"Nb": [[9.415, 10.967, 4.063], [6.164, 2.023, 8.949], [7.945, 4.017, 10.789], [0.321, 8.822, 5.822], [1.411, 0.761, 7.044], [0.049, 10.465, 10.236], [7.42, 5.79, 7.888], [9.586, 7.459, 10.483]], "O": [[9.436, 7.307, 3.272], [10.951, 3.448, 2.046], [9.027, 6.817, 8.624], [8.085, 8.774, 10.721], [2.886, 6.298, 3.067], [9.942, 8.001, 0.81], [0.265, 5.106, 6.072], [0.254, 10.924, 0.57], [4.566, 0.714, 4.266], [0.413, 10.4, 6.753], [7.417, 2.174, 10.427], [2.555, 9.133, 2.628], [5.747, 0.278, 8.926], [3.632, 0.536, 0.556], [1.173, 11.263, 8.99], [9.317, 0.942, 5.504], [7.942, 9.962, 8.232], [3.394, 3.982, 5.559], [10.486, 0.636, 3.165], [5.474, 9.327, 10.466], [3.91, 7.146, 9.643], [10.954, 9.726, 4.374], [7.546, 0.426, 3.511], [8.818, 9.759, 2.715], [0.049, 1.657, 10.472], [8.532, 5.892, 11.044], [9.721, 3.705, 9.995], [6.208, 4.518, 0.094], [6.047, 10.984, 6.178], [6.101, 9.679, 2.22], [0.155, 6.145, 1.71], [3.84, 3.558, 0.9], [2.284, 2.391, 7.736], [3.966, 7.478, 0.741], [11.299, 6.654, 10.282], [0.923, 4.255, 10.999], [7.601, 6.924, 6.187], [1.189, 1.106, 5.33], [2.153, 8.296, 6.09], [8.476, 3.434, 1.094], [11.025, 1.715, 7.501], [6.403, 7.085, 8.817], [4.779, 7.528, 5.567], [9.126, 4.917, 6.975], [7.987, 1.779, 7.741], [1.684, 7.332, 8.483], [8.726, 3.576, 3.924], [10.576, 8.989, 9.608], [9.583, 11.254, 10.198], [1.559, 9.024, 10.679], [8.551, 9.897, 5.645], [6.882, 8.039, 4.058], [4.697, 2.567, 9.932], [5.92, 5.199, 6.735], [4.175, 9.127, 7.714], [7.07, 4.264, 8.962], [6.018, 2.838, 2.571], [1.684, 2.239, 1.391], [7.797, 11.347, 0.785], [10.619, 7.645, 6.681], [0.524, 7.227, 4.302], [5.2, 2.538, 7.216], [1.183, 4.353, 3.784], [3.242, 0.034, 6.83], [7.178, 5.457, 2.491]], "Pb": [[3.793, 10.594, 9.524], [10.907, 2.869, 4.8], [6.649, 2.259, 4.763], [10.038, 1.334, 0.86], [1.798, 11.441, 2.255]], "Te": [[11.13, 7.804, 2.405], [1.158, 4.222, 1.638], [10.656, 5.877, 7.526], [8.994, 4.709, 2.458], [9.41, 0.625, 7.402], [3.705, 3.701, 7.349], [5.419, 4.428, 1.824], [5.521, 7.469, 10.626], [6.157, 6.342, 5.067], [3.906, 7.879, 2.594], [1.728, 7.166, 10.417], [7.098, 9.339, 6.67], [0.054, 3.278, 9.603], [3.054, 2.175, 11.314], [1.823, 5.805, 4.792], [6.358, 0.063, 2.014], [7.787, 8.187, 2.412], [7.747, 10.57, 10.24], [4.279, 10.758, 5.402], [3.444, 7.463, 7.406]]}}, "structure_relaxed_by_dft": {"cubic_cell_side_angstrom": 11.489, "positions_angstrom": {"Nb": [[9.426, 10.953, 4.076], [6.187, 2.006, 8.956], [7.951, 4.055, 10.8], [0.343, 8.835, 5.828], [1.448, 0.782, 7.012], [0.055, 10.645, 10.254], [7.439, 5.796, 7.928], [9.639, 7.564, 10.426]], "O": [[9.408, 7.288, 3.294], [10.972, 3.428, 2.111], [9.071, 6.906, 8.609], [8.119, 8.84, 10.754], [2.896, 6.329, 3.126], [9.891, 7.877, 0.809], [0.164, 5.123, 6.031], [0.273, 10.945, 0.578], [4.652, 0.674, 4.291], [0.479, 10.422, 6.75], [7.412, 2.145, 10.42], [2.417, 9.107, 2.492], [5.794, 0.263, 8.872], [3.61, 0.542, 0.501], [1.219, 11.357, 8.974], [9.362, 0.911, 5.517], [7.985, 10.06, 8.257], [3.487, 4.024, 5.529], [10.497, 0.591, 3.155], [5.487, 9.346, 10.53], [3.927, 7.212, 9.663], [10.968, 9.736, 4.402], [7.575, 0.434, 3.504], [8.818, 9.72, 2.742], [0.016, 1.567, 10.518], [8.533, 5.852, 10.915], [9.711, 3.575, 9.987], [6.218, 4.483, 0.123], [6.067, 10.924, 6.191], [6.121, 9.709, 2.303], [0.154, 6.142, 1.759], [3.885, 3.528, 0.913], [2.312, 2.437, 7.65], [4.004, 7.448, 0.8], [11.346, 6.731, 10.254], [0.758, 4.199, 11.088], [7.598, 6.849, 6.193], [1.206, 1.097, 5.287], [2.196, 8.325, 6.059], [8.508, 3.453, 1.09], [11.057, 1.742, 7.477], [6.459, 7.129, 8.869], [4.781, 7.532, 5.588], [9.127, 4.916, 7.085], [8.013, 1.782, 7.712], [1.7, 7.407, 8.474], [8.729, 3.57, 3.931], [10.604, 9.098, 9.687], [9.564, 11.323, 10.247], [1.603, 9.145, 10.619], [8.548, 9.901, 5.666], [6.852, 7.977, 4.076], [4.681, 2.469, 9.98], [5.871, 5.242, 6.815], [4.196, 9.156, 7.689], [7.034, 4.258, 8.971], [6.038, 2.832, 2.594], [1.711, 2.259, 1.412], [7.792, 11.338, 0.827], [10.673, 7.667, 6.716], [0.524, 7.252, 4.307], [5.207, 2.551, 7.229], [1.22, 4.351, 3.797], [3.288, 0.061, 6.809], [7.204, 5.441, 2.484]], "Pb": [[3.807, 10.626, 9.53], [10.946, 2.865, 4.784], [6.682, 2.265, 4.794], [9.97, 1.368, 0.914], [1.787, 11.488, 2.27]], "Te": [[11.082, 7.784, 2.396], [1.145, 4.185, 1.642], [10.686, 5.885, 7.529], [9.005, 4.702, 2.477], [9.45, 0.645, 7.409], [3.748, 3.742, 7.318], [5.424, 4.408, 1.842], [5.531, 7.493, 10.643], [6.122, 6.307, 5.113], [3.838, 7.946, 2.608], [1.74, 7.29, 10.4], [7.143, 9.349, 6.748], [0.027, 3.199, 9.648], [3.087, 2.201, 11.304], [1.807, 5.825, 4.782], [6.356, 0.059, 2.055], [7.763, 8.169, 2.448], [7.752, 10.632, 10.307], [4.31, 10.745, 5.416], [3.454, 7.501, 7.373]]}}, "run_times": ["melt and quench on the learned potential PET-MAD-S 1.6 (with VASP's single points, to correct its pressure), 6 runs (97 to 102 atoms): 5,488 to 9,330 s each on 4 vCPUs (AMD EPYC).", "r²SCAN+rVV10 relaxation in VASP, 6 runs (97 to 102 atoms): 845 to 2,644 s each on 16 vCPUs (AMD EPYC, Intel Xeon).", "r²SCAN response to a field in VASP, 4 runs (97 to 102 atoms): 2,818 to 3,556 s each on 16 vCPUs (AMD EPYC).", "r²SCAN response to a field in VASP (again, by damped steps, as the Born charges had missed their sum rule) (97 atoms): 5,662 s on 16 vCPUs (AMD EPYC).", "r²SCAN+rVV10 force constants in VASP, 4 runs (97 to 102 atoms): 665 to 1,228 s each on 16 vCPUs (AMD EPYC).", "r²SCAN+rVV10 elastic constants in VASP, 6 runs (97 to 102 atoms): 1,064 to 1,359 s each on 16 vCPUs (AMD EPYC, Intel Xeon).", "HSE06 levels in VASP, 4 runs (97 to 102 atoms): 251 to 324 s each on 16 vCPUs (AMD EPYC).", "r²SCAN optical spectrum in VASP, 4 runs (97 to 102 atoms): 800 to 1,878 s each on 16 vCPUs (AMD EPYC, Intel Xeon)."]}